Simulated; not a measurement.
{"formula": "FeNiB2", "space_group": "Amm2", "property": "plasma frequency and Fermi velocity", "method": {"name": "r²SCAN", "program": "The DFT code and BoltzTraP2 26.3.1", "known_error": "In our tests on 28 metals, its plasma frequencies missed the measured ones by 13% in the median and were mostly too high, most of all in the magnets Fe and FeSn, at 1.7 and 2.6 times the measured."}, "notes": ["BoltzTraP2 interpolated the bands from 426 irreducible k-points. The sums over the Fermi surface are at 300 K, without spin–orbit coupling, averaged over magnetic domains. The plasma frequency is Drude's, unscreened. All electrons are taken to have one mean free path λ, which isn't calculated. Correlations that make electrons heavier are left out.", "These are the figures of the magnetic order that is given, and can change much with that order.", "The remaining notes are on the crystal's structure and ground state.", "r²SCAN can give a metal moments that are too large, or that the real one lacks, and can choose the wrong order."], "caution": "The crystal's structure or ground state is in some doubt; see the notes after the results.", "values": {"plasma_frequency_eV": 2.91, "rms_fermi_velocity_1e5_m_per_s": 3.05, "resistivity_times_mean_free_path_1e-16_ohm_m2": 18.9, "lowest_plasma_frequency_eV": 2.53, "highest_plasma_frequency_eV": 3.43, "resistivity_times_mean_free_path_along_best_axis_1e-16_ohm_m2": 14.2, "resistivity_times_mean_free_path_along_worst_axis_1e-16_ohm_m2": 24.7}, "structure": {"cell": {"a": 2.964, "b": 2.92, "c": 7.361}, "sites": [["Fe", "2a", 0, 0, 0], ["Ni", "2b", 0.5, 0, 0.2866], ["B", "2a", 0, 0, 0.7138], ["B", "2b", 0.5, 0, 0.5736]], "relaxed_in": "r²SCAN", "starting_structure": "a calculated one from the Open Quantum Materials Database"}, "ground_state": {"method": "r²SCAN", "program": "dft", "energy_above_hull_meV_per_atom": 0, "magnetic_order": "antiferromagnetic"}, "notes_on_the_results": {"notes": ["The plasma frequency is 3.43 eV along c, 2.69 along a and 2.53 along b, with a root mean square of 2.91. On their own k-mesh, these sums have 0.28 states per eV and atom at the Fermi level.", "The resistivity times λ is 14.2 × 10⁻¹⁶ Ω m² along c, 21.1 along a and 24.7 along b, with a harmonic mean of 18.9.", "The remaining notes are on the crystal's structure and ground state.", "In its magnetic order, a distortion shifts atoms by up to 0.01 Å, which is averaged out in the structure that is given."]}, "run_times": {"this_property": ["r²SCAN single point with band energies, 3 runs (16 atoms, 1,824 k-points, spin-polarised): from 85 s (bands at 168 k-points) to 1.7 min (bands at 320 k-points) on 16 vCPUs, summing to 4.6 min.", "BoltzTraP2, band interpolation and Boltzmann transport, 2 runs (16 atoms, 12 bands): 4 s (168 irreducible k-points) and 4 s (426 irreducible k-points) on 4 vCPUs (Intel Xeon).", "Together these used 74 vCPU-minutes."]}}